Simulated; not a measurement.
{"formula": "NiCrO4", "space_group": "C2/m", "property": "refractive index and optical absorption", "method": {"name": "r²SCAN+U by independent particles, moved to HSE06's gap, without excitons, local fields, phonons or spin–orbit coupling", "program": "dft", "known_error": "We have no test on magnets, and in our tests on 54 other crystals with direct gaps over 1.2 eV, it missed the refractive index measured below the gap by 3% on average."}, "notes": ["In a magnet one shift for all transitions is crude, and those within an ion's own shell, which colour many such crystals, are missing.", "The onsets share the error of HSE06's gap. In our tests on 44 magnetic insulators of 3d metals, HSE06 missed the measured gap, mostly an edge of absorption, by 0.7 eV on average, and was usually too wide.", "Coordinates of k are in the reciprocal axes of the conventional cell.", "The remaining notes are on the crystal's structure and ground state.", "In our tests on oxides of divalent Mn or Ni, the gap in r²SCAN with a U was mostly too narrow, by up to 1.8 eV.", "r²SCAN+U can choose the wrong magnetic order, or give one to a crystal that really has none."], "values": {"refractive_index_at_long_wavelengths": 2.3, "electronic_permittivity": 5.31, "refractive_index_at_589_nm": 2.44, "refractive_index_at_589_nm_by_polarisation": {"at 23° from a": 2.41, "along b": 2.44, "at 38° from c": 2.47}, "birefringence_at_long_wavelengths": 0.061, "birefringence_at_589_nm": 0.058, "abbe_number": 12, "onset_of_direct_absorption_at_1_per_μm_eV": 3.39, "onset_above_band_gap_eV": 0.2, "onset_of_direct_absorption_at_10_per_μm_eV": 3.58, "direct_absorption_at_589_nm_per_μm": 0, "efficiency_of_an_ideal_solar_cell_0.5_μm_thick_by_direct_absorption_percent": 1.7}, "structure": {"cell": {"a": 9.794, "b": 8.976, "c": 6.688, "beta": 104.53}, "sites": [["Ni", "4g", 0, 0.1782, 0], ["Ni", "4i", 0.2031, 0, 0.361], ["Cr", "4h", 0, 0.2553, 0.5], ["Cr", "4i", 0.2767, 0, 0.9094], ["O", "4i", 0.1418, 0, 0.037], ["O", "4i", 0.2151, 0, 0.6617], ["O", "8j", 0.0441, 0.1542, 0.3137], ["O", "8j", 0.1348, 0.349, 0.0212], ["O", "8j", 0.1363, 0.3536, 0.6071]], "relaxed_in": "r²SCAN+U (U = 2.4 eV on Ni and 1 eV on Cr)", "starting_structure": "a guess, made by putting other elements into another crystal's structure, and relaxing or resizing it with learned potentials"}, "ground_state": {"method": "r²SCAN+U", "program": "dft", "energy_above_hull_meV_per_atom": 20, "magnetic_order": "ferromagnetic"}, "notes_on_the_results": {"notes": ["Every transition is moved up by 1.04 eV, which makes the least direct gap 3.27 eV, as in HSE06. The band gap in HSE06 is 3.19 eV, and without a phonon or the flip of a spin nothing is absorbed between the two.", "The transition across r²SCAN+U's least direct gap, at the zone-boundary point k = (1, 0, −0.5), is forbidden or nearly so: its Kane energy 2|p|²/m is under 0.01 eV. The first transition at that point whose mean Kane energy is 1 eV or more lies 1.22 eV higher.", "Some polarisation reaches 1 per μm at 3.38 eV, and at 3.55 eV all of them do, a spread of 0.17 eV. The first polarisation lies at 36° from a and the last at 44° from c, 84° apart.", "Up to 10 eV, the mean ε₂, smoothed by 0.1 eV, has peaks of 7.2 at 4.3 eV and 7.3 at 5.7 eV.", "Sunlight (AM1.5G) offers 1.1 mA/cm² above the band gap of 3.19 eV, of which a film 500 nm thick on a mirror, with no reflection at its front, absorbs 0.7 by direct transitions. With only the radiative loss of a perfect absorber with that gap, a film's efficiency would be 1.7%.", "The remaining notes are on the crystal's structure and ground state.", "The crystal lies 20 meV per atom above another structure of this formula, a measured one (COD 1008082) in space group Cmcm."]}, "run_times": {"this_property": ["HSE06 single point with band energies (24 atoms, 30 k-points, bands at 5 k-points, spin-polarised): 41 s on 16 vCPUs (AMD EPYC).", "r²SCAN+U single point with independent-particle optics (24 atoms, 144 k-points, 221 bands, k·p interpolation between the k-points, spin-polarised): 75 s on 16 vCPUs (AMD EPYC).", "r²SCAN+U single point with independent-particle optics (24 atoms, 144 k-points, 1 k-point for the optics, 73 empty bands, spin-polarised): 45 s on 16 vCPUs (AMD EPYC).", "Together these used 43 vCPU-minutes."]}}